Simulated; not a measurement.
{"formula": "HgCr5Se8", "space_group": "C2/m", "property": "band gap", "method": {"name": "HSE06, without phonons or spin–orbit coupling", "program": "dft", "known_error": "In our tests HSE06 and r²SCAN disagreed on which magnets are half-metals, as on Co₂MnSi and Co₂FeSi, and we have no test of one spin's gap against measurement."}, "notes": ["HSE06 exaggerates a metal's splitting of the spins, and can make a half-metal of one that really has no such gap, or no moments.", "The calculation keeps the crystal's symmetry, so it could miss a gap that needs orbitals or charges to order, or atoms to pair.", "The remaining notes are on the crystal's structure and ground state.", "Without a U, r²SCAN can turn an insulating sulfide or selenide with moments into a metal, as r²SCAN did GaV₄S₈ in our tests, though most such metals had no gap in HSE06 either.", "r²SCAN can give a metal moments that are too large, or that the real one lacks, and can choose the wrong order.", "r²SCAN's large moments on Cr made several metals' volumes over 5% too large in our tests."], "structure": {"cell": {"a": 18.93, "b": 3.631, "c": 9.044, "beta": 104.45}, "sites": [["Hg", "2a", 0, 0, 0], ["Cr", "2d", 0, 0.5, 0.5], ["Cr", "4i", 0.157, 0, 0.476], ["Cr", "4i", 0.2046, 0, 0.839], ["Se", "4i", 0.0751, 0, 0.6557], ["Se", "4i", 0.2619, 0, 0.3432], ["Se", "4i", 0.3296, 0, 0.0062], ["Se", "4i", 0.4141, 0, 0.6754]], "relaxed_in": "r²SCAN", "starting_structure": "a calculated one from the Alexandria database"}, "values": {"band_gap_eV": 0.0, "gap_of_one_spin_eV": 2.28}, "ground_state": {"method": "r²SCAN", "program": "dft", "energy_above_hull_meV_per_atom": 40, "band_gap_eV": 0.0, "band_gap_with_spin_orbit_eV": 0.0, "magnetic_order": "ferromagnetic"}, "notes_on_the_results": {"notes": ["It is a half-metal in HSE06: the minority spin has a gap of 2.28 eV, with the Fermi level about 0.1 eV above the gap's lower edge.", "In r²SCAN it is a half-metal too.", "The remaining notes are on the crystal's structure and ground state.", "The ground state's Fermi level lies about 0.4 eV below a gap of about 0.3 eV, with 1 hole between them for every 14 atoms."]}, "run_times": {"this_property": ["HSE06 single point with band energies (14 atoms, 60 k-points, bands at 9 k-points, spin-polarised): 4.5 min on 16 vCPUs (Intel Xeon).", "HSE06 single point with band energies (14 atoms, 60 k-points, bands at 9 k-points, spin-polarised): 1.9 min on 32 vCPUs (Intel Xeon).", "PBEsol+U single point, 6 runs (14 atoms, 10 k-points, spin-polarised): 15 to 27 s each on 4 vCPUs (Intel Xeon), summing to 2.0 min.", "PBEsol+U search for the lowest filling of the orbitals (14 atoms, 10 k-points, spin-polarised, light settings): 19 s on 4 vCPUs (Intel Xeon).", "Together these used 2.4 vCPU-hours."]}}